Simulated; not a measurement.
{"formula": "CaScMg6", "space_group": "P4/mmm", "property": "Bader charges", "method": {"name": "r²SCAN, with Bader's analysis of the density", "program": "our DFT code", "known_error": "In our tests on over 100 crystals, our DFT code's and VASP's mean charges of an element differed by 0.01 e in the median, and by about 0.3 e at most, in perchlorates, where our DFT code's match a calculation with all the electrons."}, "notes": ["Sites are numbered by element in the order of the structure's list, and are given only where an element's atoms differ by 0.05 e or more.", "A Bader charge is not an oxidation state: in a salt it's usually smaller, and in an alloy it also counts how the atoms share the space.", "Our own script averages the atoms' charges, and gives any maximum of the density on a bond between two like atoms of a non-metal or metalloid to those atoms.", "Electrons between the atoms, as in an electride, count as an atom's unless the density has a maximum there."], "caution": "The crystal's structure or ground state is in some doubt; see the notes after the results.", "structure": {"cell": {"a": 4.621, "c": 9.314}, "sites": [["Ca", "1a", 0, 0, 0], ["Sc", "1b", 0, 0, 0.5], ["Mg", "1c", 0.5, 0.5, 0], ["Mg", "1d", 0.5, 0.5, 0.5], ["Mg", "4i", 0, 0.5, 0.2629]], "relaxed_in": "r²SCAN", "starting_structure": "a calculated one from the Alexandria database"}, "values": {"mean_charges_e": {"Ca": 1.19, "Sc": 0.85, "Mg": -0.34}, "charges_of_unlike_sites_e": {"Mg1": -0.67, "Mg2": 0.0, "Mg3": -0.34}, "mean_basin_volumes_Å3": {"Ca": 16.4, "Sc": 19.4, "Mg": 27.2}}, "ground_state": {"method": "r²SCAN", "program": "our DFT code", "energy_above_hull_meV_per_atom": 51, "magnetic_order": "antiferromagnetic", "kind_of_order_is_decided_in_this_method": false}, "notes_on_the_results": {"notes": ["The remaining notes are on the crystal's structure and ground state.", "The magnetic order is undecided, since the lowest states are too close to rank with confidence. Only some starts reach its moments, and DFT often gives such a metal moments that the real one lacks, so this one's may not be real."]}, "run_times": {"this_property": ["Our DFT code, r²SCAN single point with Bader charges (16 atoms, 243 k-points, spin-polarised): 21 s on 16 vCPUs (AMD EPYC)."]}}